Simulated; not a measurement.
{"formula": "Ti2Mn3Si", "space_group": "P6_3/mmc", "property": "relaxed structure and formation energy", "method": {"name": "r²SCAN", "program": "dft", "known_error": "On magnetic metals in our tests, it missed measured formation enthalpies by 0.08 eV per atom and volumes by 2% on average. Its competing phases and elements may have used any of our builds. Put on one zero, their energies agreed within 0.13 meV per atom in nine of ten, but about one magnetic run in fifty ended in another state."}, "notes": ["A learned potential took the relaxation's first steps, and DFT finished it. No distortion of lower symmetry was looked for, except any that an order of spins or orbitals brings, so the crystal may be unstable against one.", "In our tests the cohesive energies of 22 transition metals missed by 0.4 eV per atom on average, and a compound carries its elements' errors in proportion.", "The states at the Fermi level are averaged over about 0.1 eV.", "The formation energy is relative to ω-Ti (lower in r²SCAN than its usual form), antiferromagnetic δ-Mn (lower in r²SCAN than its usual form) and diamond Si.", "Our list of phases has no other structure of this formula, so none was compared.", "r²SCAN can give a metal moments that are too large, or that the real one lacks, and can choose the wrong order."], "caution": "Some of these results are doubtful; see the notes after them.", "values": {"formation_energy_eV_per_atom": -0.38, "energy_above_hull_meV_per_atom": 21, "cohesive_energy_eV_per_atom": 4.33, "band_gap_eV": 0.0, "states_at_fermi_level_per_eV_per_atom": 0.6, "unenhanced_sommerfeld_coefficient_mJ_per_K2_per_mol_of_atoms": 1.4, "density_g_per_cm3": 5.92, "volume_Å3_per_atom": 13.5, "magnetic_order": "ferrimagnetic", "kind_of_order_is_decided_in_this_method": false, "net_moment_μB_per_formula_unit": 1.18, "dimensions_of_bonding": 3, "is_polar": false, "nearest_neighbours_Å": {"Mn–Mn": 2.36, "Mn–Si": 2.45, "Ti–Mn": 2.83}, "neighbours": {"Ti": "9 Mn (3 at 2.83 and 6 at 2.85 Å), 3 Si at 2.84 Å and 4 Ti (3 at 2.97 and 1 at 2.99 Å)", "Mn": "4 Mn (2 at 2.36 and 2 at 2.49 Å), 2 Si at 2.45 Å and 6 Ti (2 at 2.83 and 4 at 2.85 Å) [icosahedron]", "Si": "6 Mn at 2.45 Å and 6 Ti at 2.84 Å [icosahedron]"}, "shortest_distances_of_other_pairs_Å": {"Si–Si": 3.98}, "lowest_mixture_of_other_formulas": [{"formula": "TiMn2", "space_group": "P6_3/mmc", "share_of_atoms": 0.5, "formation_energy_eV_per_atom": -0.134, "structure_is_from": "the Materials Project"}, {"formula": "TiMnSi", "space_group": "P-62m", "share_of_atoms": 0.5, "formation_energy_eV_per_atom": -0.667, "structure_is_by_analogy": true}], "energy_above_that_mixture_meV_per_atom": 21}, "structure": {"cell": {"a": 4.847, "c": 7.959}, "sites": [["Ti", "4f", "1/3", "2/3", 0.062], ["Mn", "6h", 0.8288, 0.6576, 0.25], ["Si", "2a", 0, 0, 0]], "relaxed_in": "r²SCAN", "before_relaxation": {"source": "a calculated one, made by putting other elements into a structure from the Materials Project or the Crystallography Open Database and relaxing it with the learned potential PET-OMat", "space_group": "P6_3/mmc", "cell": {"a": 4.733, "c": 7.873}, "sites": [["Ti", "4f", "1/3", "2/3", 0.0649], ["Mn", "6h", 0.8274, 0.6548, 0.25], ["Si", "2a", 0, 0, 0]]}}, "notes_on_the_results": {"notes": ["The hull is built from a list of measured and predicted phases of these elements, in the same method. Most of those were relaxed by a learned potential and then loosely by DFT, which in a few left the potential's cell as it was. Where a further search of such a phase's structure and magnetic order ended lower and lowers the hull, that result counts.", "The relaxed crystal is itself among the listed phases, one from OQMD.", "The magnetic order is undecided, since the runs disagree on how the lowest states rank.", "In its magnetic order, a distortion strains the crystal by up to 2.1% and shifts atoms by up to 0.03 Å, which is averaged out in the structure that is given."]}, "run_times": {"relaxation_and_ground_state": ["r²SCAN single point, 11 runs (12 atoms, spin-polarised): from 22 s (75 k-points) to 2.2 min (320 k-points, light settings) on 4 vCPUs, summing to 13 min.", "r²SCAN single point, 25 runs (spin-polarised, light settings): from 12 s to 78 s (both of those: 12 atoms, 320 k-points) on 16 vCPUs, summing to 13 min.", "r²SCAN single point (12 atoms, 320 k-points, spin-polarised, light settings): 12 s on one H100 GPU.", "r²SCAN relaxation (12 atoms, 320 k-points, spin-polarised, 12 steps): 2.4 min on 4 vCPUs (AMD EPYC 7R32).", "r²SCAN relaxation (12 atoms, 320 k-points, spin-polarised, 7 steps): 4 s on one H100 GPU.", "r²SCAN relaxation, 2 runs (12 atoms, 320 k-points): 7 s (6 steps) and 36 s (spin-polarised, 8 steps) on 16 vCPUs (AMD EPYC).", "r²SCAN single point, 20 runs (12 atoms): from 6 s (320 k-points, light settings) to 89 s (320 k-points, spin-polarised, light settings) on 4 vCPUs, summing to 9.6 min.", "r²SCAN single point, 19 runs (spin-polarised): from 6 s to 30 s (both of those: 12 atoms, 320 k-points, light settings) on 16 vCPUs, summing to 5.3 min.", "r²SCAN single point with band energies (12 atoms, 576 k-points, bands at 244 k-points, spin-polarised): 21 s on 16 vCPUs (AMD EPYC).", "Together these used 6.8 vCPU-hours and 16 s of an H100."]}}